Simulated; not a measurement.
{"step": "Si–H → H in one of that atom's back bonds", "site": "a dangling bond on Si, backed by three Si", "place": "0.5 Å into the Si from interface 2, the lower (001) face of Si under Al₂O₃", "stack": "Al₂O₃ on Si(001)", "series": ["the step X–H → H in one of that atom's back bonds (X is the site's own atom), at the dangling bonds in a stack of Al₂O₃ on Si(001)"], "model": "The clean cell has 255 atoms and is 10.9 × 10.9 Å in the plane. It repeats 17 Å of Si and 15 Å of amorphous Al₂O₃, with no vacuum. The cell is a periodic stack of 17 Å of Si(001), at its own r²SCAN lattice in the plane, and 15 Å of amorphous Al₂O₃, of about 3.2 g/cm³. The channel's two faces have 24 Si–O and 4 Si–H bonds, and 2 Si–Si between their own atoms. The film has just enough oxygen to close every shell. The learned potentials NEP89 and PET-MAD melted the film and cooled it over about 110 ps, with restraints that kept the faces' chosen bonds, the layers and a small dipole, and kept it from crystallising. It was chosen from several such quenches for a clean gap and a weak field in the channel, in r²SCAN. r²SCAN made and undid 12 defects in it, to let it settle, and relaxed its atoms and its period. A real interface has many local structures, and this is only one model. The disorder of so small a cell leaves a built-in field of about 0.7 V/nm in the film, in HSE06, which shifts its levels with depth.", "method": "Plane-wave PAW DFT in our DFT code, with waves that fade out about a cutoff of 510 eV and end at 561, the one k-point (¼, ¼, ¼) and 0.01 eV of Gaussian smearing. A model of springs sketched routes for this step, with its possible partners and the sides from which they meet. PET-MAD and another learned potential followed those, and proposed 4 routes. The meta-GGA r²SCAN took a single point at each one's top, and relaxed the ends of each, with all atoms free in a fixed lattice. It ran a climbing-image nudged elastic band of five inner images on 1 of them. The screened hybrid HSE06 then relaxed that route's ends and band again. The values in the double range-separated hybrid HISS are single points on HSE06's structures. The values in the GGA RPBE are single points on r²SCAN's structures. The periodic images of each stage's fitted dipole are removed by this study's own model of layered dielectrics. Every functional's start, top and end were solved with a search for lower electronic states. This is one step at one site of one model, and another mechanism can be lower. The energies have no vibrations, tunnelling or temperature.", "known_errors": "Against 10 measured activation energies of H₂'s reaction with dangling bonds and of the H's loss, with zero-point terms, HSE06 was 0.35 eV off on average (16% of their size). That missed our marks, but beat predicting no change between like cases. The others' mean misses were: HISS 0.36 eV (17%), r²SCAN 0.39 eV (18%). At the Si and Ge of a channel, its barriers counted from H₂ in the gas were on average 0.33 eV too low (21%), and its energies to free an H atom 0.48 eV too high (18%). Some of the measured barriers count from H₂ dissolved in the oxide, which could move that first error by 0.1 eV (6%) either way. Those are all in Si, SiGe, SiC or SiO₂, and no other material's, passivant's or step's energy was checked. In 162 cases drawn at random, a wider search from another seed found a top over 0.1 eV lower in r²SCAN for 11, by up to 1.05 eV (65% of its barrier). In 124 cases, VASP's r²SCAN barrier on the same structures differed by 0.01 eV on average (0.9%).", "conventions": "The reaction energy is the end's less the start's. Each is this route's own local minimum, with the reactants or the products side by side, and their lowest form can lie well under it. Atoms keep their numbers in the clean stack, but for added ones and the site's own H, which follow those, and z runs across the layers. Each near atom is given in one periodic image, so a bond may cross the cell's edge. An IAO charge is an atom's charge in our DFT code's intrinsic atomic orbitals.", "bonds_in_HSE06": {"broken": ["Si5–Si8"], "formed": ["Si5–H256"]}, "barrier_eV": {"HSE06": 1.69, "HISS": 1.84, "r²SCAN": 1.6, "RPBE": 1.54}, "reverse_barrier_eV": {"HSE06": 0.28, "HISS": 0.33, "r²SCAN": 0.27, "RPBE": 0.25}, "reaction_energy_eV": {"HSE06": 1.41, "HISS": 1.51, "r²SCAN": 1.34, "RPBE": 1.29}, "agreement_of_the_functionals": {"spread_of_the_barrier": "0.30 eV, or 18% of HSE06's barrier", "all_give_the_reaction_energy_one_sign": true}, "paths": {"HSE06": {"distance_along_it_angstrom": [0.0, 0.61, 1.21, 1.79, 2.26, 2.64, 3.07], "uncorrected_energy_eV": [0.0, 0.19, 1.09, 1.69, 1.56, 1.45, 1.41], "lengths_angstrom": {"Si5–Si8": [2.4, 2.37, 2.58, 2.98, 3.19, 3.25, 3.18], "Si5–H256": [3.21, 2.79, 2.23, 1.87, 1.67, 1.61, 1.6]}}, "r²SCAN": {"distance_along_it_angstrom": [0.0, 0.54, 1.16, 1.77, 2.16, 2.54, 2.97], "uncorrected_energy_eV": [0.0, 0.14, 0.98, 1.6, 1.5, 1.38, 1.34], "lengths_angstrom": {"Si5–Si8": [2.41, 2.38, 2.58, 3.0, 3.17, 3.27, 3.22], "Si5–H256": [3.22, 2.87, 2.29, 1.9, 1.71, 1.63, 1.6]}}}, "hydrogen's_vibrations_in_r²SCAN": {"moving_atoms_with_all_others_held": ["H256"], "harmonic_modes_per_cm": {"start": [587, 609, 2103], "top": ["399i", 564, 2011], "end": [468, 657, 1873]}, "zero_point_energy_to_add_eV": {"barrier": {"H": -0.045, "D": -0.032}, "reverse_barrier": {"H": -0.026, "D": -0.019}, "reaction_energy": {"H": -0.019, "D": -0.013}}}, "rates": {"about": "Estimates as (kT/h) exp(−barrier/kT), with any zero-point term above, and with no entropy or tunnelling. They are for atoms that already lie as at that end, so the supply of a reactant isn't in them. A barrier under 0.15 eV has none, nor has a path with no top between its ends, or an end that is held or that lies over a dip. The isotope ratio is from the harmonic partition functions of the modes above. An error of 0.1 eV is a factor of 18 at 125 °C, and of 6 at 400 °C.", "forward at 125 °C": {"log10_per_second": {"HSE06": -7.9, "HISS": -9.8, "r²SCAN": -6.8, "RPBE": -6.0}, "spread_in_decades": 3.8, "rate_over_that_with_D_for_every_moving_H": 1.6}, "forward at 400 °C": {"log10_per_second": {"HSE06": 0.8, "HISS": -0.3, "r²SCAN": 1.5, "RPBE": 2.0}, "spread_in_decades": 2.3, "rate_over_that_with_D_for_every_moving_H": 1.5}, "reverse at 125 °C": {"log10_per_second": {"HSE06": 9.7, "HISS": 9.1, "r²SCAN": 9.8, "RPBE": 10.1}, "spread_in_decades": 1.0, "rate_over_that_with_D_for_every_moving_H": 1.4}, "reverse at 400 °C": {"log10_per_second": {"HSE06": 11.2, "HISS": 10.9, "r²SCAN": 11.3, "RPBE": 11.5}, "spread_in_decades": 0.6, "rate_over_that_with_D_for_every_moving_H": 1.4}}, "electrons_in_HSE06": {"gap of Si, eV": 1.13, "start": {"iao_charges": {"H256": -0.08, "Si8": 0.07, "Si5": 0.66}}, "top": {"iao_charges": {"H256": -0.06, "Si8": -0.08, "Si5": 0.76}, "localised orbitals over the valence edge of Si": [{"eV": -0.35, "spin": "both", "filling": 1.0, "largest_shares": {"Si8": 0.21, "H256": 0.06, "Si5": 0.06, "Si15": 0.04}}]}, "end": {"iao_charges": {"H256": -0.15, "Si8": -0.03, "Si5": 0.85}, "localised orbitals over the valence edge of Si": [{"eV": -0.62, "spin": "both", "filling": 1.0, "largest_shares": {"Si8": 0.26, "Si15": 0.06, "Si16": 0.05}}]}}, "ends_in_HSE06": {"start": [{"atom": "H256", "bonds_angstrom": {"Si8": 1.493}}, {"atom": "Si8", "bonds_angstrom": {"H256": 1.493, "Si16": 2.344, "Si15": 2.344, "Si5": 2.402}, "bond_angles_degrees": [105.8, 107.4, 108.6, 110.1, 111.9, 112.8]}, {"atom": "Si5", "bonds_angstrom": {"O123": 1.614, "Si12": 2.386, "Si8": 2.402, "Si13": 2.404}, "bond_angles_degrees": [98.1, 102.8, 104.7, 106.6, 119.7, 122.6]}], "end": [{"atom": "H256", "bonds_angstrom": {"Si5": 1.598, "Si8": 1.668}, "bond_angles_degrees": [154.0]}, {"atom": "Si8", "bonds_angstrom": {"H256": 1.668, "Si16": 2.405, "Si15": 2.408}, "bond_angles_degrees": [82.3, 82.5, 99.8]}, {"atom": "Si5", "bonds_angstrom": {"O123": 1.594, "H256": 1.598, "Si12": 2.363, "Si13": 2.383}, "bond_angles_degrees": [93.3, 95.5, 103.2, 103.9, 124.2, 126.7]}]}, "near_atoms_in_HSE06_angstrom": {"start": {"H256": [0.92, -0.98, -0.42], "Si8": [0.5, -0.6, 0.96], "Si5": [-1.23, 1.06, 0.8], "O123": [-1.57, 1.23, -0.77], "Si16": [2.26, 0.35, 2.19], "Si15": [-0.44, -2.39, 2.15], "Al160": [-1.81, 1.07, -2.49], "Si13": [-0.37, 2.86, 2.14], "Si12": [-2.93, 0.31, 2.3], "O118": [-3.21, -2.27, 0.42], "Si1": [3.46, 1.98, 0.98], "Si7": [-2.14, -3.44, 0.83], "Si22": [0.97, 1.67, 3.65], "O246": [-0.02, -1.39, -3.96], "Si23": [-1.7, -1.09, 3.68], "Si6": [1.14, 4.11, 0.85], "O124": [0.26, 4.39, -0.46], "Si4": [-4.21, -1.12, 1.03], "O223": [2.67, 0.05, -3.68], "Al136": [0.35, -3.09, -3.46], "O203": [4.17, -1.06, -1.76], "O122": [-4.68, -0.07, -0.1], "O184": [2.17, -2.78, -3.09], "O121": [3.02, -3.67, -0.45], "Al150": [3.37, -1.54, -3.15], "Si31": [-0.35, 0.28, 5.0], "H120": [-3.9, 4.07, -0.07]}, "top, those over 0.1 Å from the start": {"H256": [0.0, 0.0, 0.0], "Si8": [0.88, -0.96, 0.79]}, "end, those over 0.1 Å from the start": {"H256": [-0.3, 0.18, 1.07], "Si8": [0.84, -0.93, 0.57], "Si5": [-1.44, 1.27, 0.83], "Si16": [2.23, 0.26, 2.13], "Si15": [-0.36, -2.36, 2.09]}}, "other_routes_in_r²SCAN": ["Its end relaxed to the start's bonds, or most of the way.", "Its end relaxed to the start's bonds, or most of the way."], "run_times": ["r²SCAN relaxation in our DFT code (255 atoms): 63 s on 16 vCPUs (AMD EPYC).", "r²SCAN single point with a search for lower states in our DFT code (255 atoms): 123 s on 16 vCPUs (AMD EPYC).", "sketches of the reaction's routes from a model of springs: 5 s on 2 vCPUs (AMD EPYC).", "searches for saddles and their ends with a learned potential, and not DFT (255 atoms): 10 s on one shared H100.", "r²SCAN single point in our DFT code, 4 runs (255 atoms): 43 to 94 s each on 16 vCPUs (AMD EPYC, Intel Xeon).", "r²SCAN relaxation of a reaction's end in our DFT code, 8 runs (255 atoms): 46 to 280 s each on 16 vCPUs (AMD EPYC, AMD EPYC 9755, Intel Xeon).", "search of the reaction's routes with the learned potential PET-MAD (255 atoms): 714 s on 16 vCPUs (Intel Xeon).", "r²SCAN elastic band in our DFT code (255 atoms): 864 s on 16 vCPUs (Intel Xeon).", "r²SCAN single point with a search for lower states in our DFT code, 3 runs (255 atoms): 11 to 14 s each on one H100.", "HSE06 relaxation in our DFT code (255 atoms): 289 s on 16 vCPUs (AMD EPYC).", "HSE06 single point with a search for lower states in our DFT code (255 atoms): 433 s on 32 vCPUs (AMD EPYC).", "HSE06 relaxation of a reaction's end in our DFT code, 2 runs (255 atoms): 14 s each on one H100.", "HSE06 elastic band in our DFT code (255 atoms): 69 s on one H100.", "HSE06 single point with a search for lower states in our DFT code, 3 runs (255 atoms): 32 to 33 s each on one H100.", "HISS single point with a search for lower states in our DFT code, 3 runs (255 atoms): 48 to 49 s each on one H100.", "HISS single point with a search for lower states in our DFT code (255 atoms): 512 s on 32 vCPUs (AMD EPYC).", "RPBE single point with a search for lower states in our DFT code, 3 runs (255 atoms): 10 to 20 s each on one H100.", "RPBE single point with a search for lower states in our DFT code (255 atoms): 220 s on 16 vCPUs (Intel Xeon).", "r²SCAN displacements of hydrogen in our DFT code, 3 runs (255 atoms): 222 to 231 s each on 16 vCPUs (AMD EPYC 9755)."]}